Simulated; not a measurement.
{"what": "Modifying a surface, as before an etch: added O, on bare GaAs(110)", "coverage": "6 O atoms in the cell, which is 4.4 per nm², or 1 for each (1×1) cell of the unreconstructed face", "series": "The coverage changes, through 1, 3, 6, 12, 18, 24 and 36 in the cell.", "method": "Plane-wave PAW DFT in our DFT code, with a smooth cutoff centred on 570 eV, a Γ-centred 3×3 mesh, a dipole correction, and Gaussian smearing of 0.02 eV, extrapolated to zero. Slabs and gases were relaxed in r²SCAN+rVV10. RPBE, rev-vdW-DF2 and HSE06 are single points on the r²SCAN+rVV10 structures and lattice, and of those only rev-vdW-DF2 has dispersion. The cell keeps the untreated lattice, so a modified layer can be strained. Energies have no zero-point, thermal or spin–orbit terms, and none is a barrier. Each slab's energy had a search for lower electronic states, spin-polarised ones included (a lighter one in HSE06). Each gas is the lowest of a few shapes, in each functional's own lowest spin, which needn't be the measured ground state.", "starting_surface": "Ga₃₀As₃₀, over 135.3 Å². The slab was cut from the bulk crystal, with 5 atomic layers and a bare, relaxed back. The lowest 2 are held.", "search": "Basin hopping with short anneals, on the learned potentials PET-MAD-XS and PET-MAD-S (1.6), which have no spin, tried 7,431 structures, with the added atoms on the surface, in its bonds and beneath it. From the lowest, 200 more were tried on another learned potential. The lowest structures on like materials and at a neighbouring coverage (after a further search) were also tried here, first on a learned potential. The surface's own atoms could move, but none was added or lost. A structure didn't count if a molecule had come off, if two like added atoms had bonded, if one lay among the held atoms, or if it stood over 6 Å above the starting top. DFT calculated 17 of them and relaxed 3, with PET-MAD-S choosing the optimiser's steps. The lowest in this cell needn't be the real surface's form, nor one that it can reach.", "known_errors": "This kind's check against measurements passed for structures, and missed for energies and levels. In r²SCAN+rVV10, 25 bond lengths of adatoms on metals, Si and Ge were off by a mean 1.3% (0.03 Å), and the commonest site was right in all 30 layers, though for I on Ni(100) the lowest structure was a rebuilt one, and not the measured overlayer. It overbound H, O, Cl and I on metals by a mean 12% of the bond to the free atom (0.41 eV in 14 cases, against a mark of 8%), and by 28% in the four with a halogen. On those 14, rev-vdW-DF2 erred by 12% and RPBE by 5%. They take the lowest calculated coverage, which can be below the measured one. In r²SCAN+rVV10, eight changes of a work function, ionisation energy or electron affinity were off by a mean 38% (0.51 eV, against a mark of 25%), and 11 of 12 measured signs were right. The largest error was 87% (2.6 eV), for O on diamond, where the search found a rebuilt layer that the real surface needn't have. No binding energy was checked on a semiconductor. Against nine measured enthalpies of reactions among main-group gases, the bare electronic energies were off by a mean 2% (0.16 eV) in r²SCAN+rVV10, 8% in RPBE, 5% in rev-vdW-DF2 and 2% in HSE06. Against four of tungsten's fluorides, which also lack spin–orbit coupling, r²SCAN+rVV10 overbound by a mean 7% (0.9 eV). Removal energies haven't been checked against measurements, and aren't etch rates. They can jump by several eV between coverages, with how well the hole heals. Of about 1,600 whose remaining atoms another calculation also reached, a fifth were over 10% lower with the rest in its lowest known form. RPBE's removal energies can be far below the others'. In one test each on Si, TiN and HfO₂, relaxing the slabs in RPBE at its own volume raised them by 1, 5 and 19% (up to 0.65 eV), which closed under a fifth of that difference. A second search, twice as hard and from another seed, ended over 0.05 eV a cell above or below the first in 3 of 78 plain overlayers, and in 33 of 76 rebuilt layers. Those 33 differed by a median 3% of the mean reaction energy (0.04 eV), and four by over 10%. On the same structures and one k-point, VASP differed from our DFT code by a mean 0.7% in both 173 reaction energies (0.01 eV) and 100 removal energies (0.03 eV). Lower structures can still have been missed. A rebuilt layer's shift of levels depends on the structure that its search ended in, which all the methods share. In 76 such layers a second search moved it by a mean 22% (0.24 eV) in r²SCAN+rVV10, and by up to 2 eV, with a change of sign. It moved 78 plain overlayers' shifts by a mean 4%, and seven of those by 0.05 to 0.5 eV.", "lowest_structure_in_r²SCAN+rVV10": "Back bonds broken in the cell: 6. Added atoms that lie beneath a neighbour: 2. Atoms other than H, N, O, S and halogens that lie over 1.2 Å from the starting places that they best match: 1 As (up to 3.8 Å; 1 lifted by over 1.5 Å, and at most 1.6).", "reaction_energies_eV (negative is downhill)": [{"reaction": "1/2 O₂(g) → O(surface)", "mean_from_the_starting_surface": {"r²SCAN+rVV10": -2.6, "RPBE": -2.15, "rev-vdW-DF2": -2.5, "HSE06": -2.4}, "methods_on_its_sign": "they agree", "mean_from_3_to_6_in_the_cell": {"r²SCAN+rVV10": -2.64, "RPBE": -2.11, "rev-vdW-DF2": -2.49, "HSE06": -2.45}}, {"reaction": "O(g) → O(surface)", "mean_from_the_starting_surface": {"r²SCAN+rVV10": -5.43, "RPBE": -5.05, "rev-vdW-DF2": -5.58, "HSE06": -5.12}, "methods_on_its_sign": "they agree"}, {"reaction": "H₂O(g) → O(surface) + H₂(g)", "mean_from_the_starting_surface": {"r²SCAN+rVV10": -0.11, "RPBE": 0.21, "rev-vdW-DF2": -0.08, "HSE06": 0.21}, "methods_on_its_sign": "they disagree, though the two with dispersion agree"}], "taking_off_an_atom": {"about": "The energy to take one atom of the surface into the gas, alone or with ligands from within 5 Å. PET-MAD-S ranked up to 12 unlike atoms that have enough within that reach, mostly with only their own and the nearest others, and DFT relaxed what the easiest of those left behind. That had no further search, so each value is an upper bound on its reaction's energy in this cell. A lone atom was taken from a modified site. Bonds and moves are net changes, since a like atom can drop into the hole. Only these products were tried.", "from_this_surface": [{"leaves_as": "Ga(g)", "its_unpaired_electrons_in_r²SCAN+rVV10": 1, "energy_eV": {"r²SCAN+rVV10": 5.51, "RPBE": 4.57, "rev-vdW-DF2": 4.84, "HSE06": 5.29}, "methods_on_the_sign": "they agree", "bonds_cut": {"As–Ga": 2, "Ga–O": 2}, "net_bonds_gained_by_the_rest": {"Ga–O": 1, "As–As": 1, "As–Ga": -1}, "atoms_tried": 4, "largest_move_of_the_rest_Å": 1.78}, {"leaves_as": "GaO(g)", "its_unpaired_electrons_in_r²SCAN+rVV10": 1, "energy_eV": {"r²SCAN+rVV10": 6.54, "RPBE": 5.11, "rev-vdW-DF2": 5.79, "HSE06": 6.33}, "methods_on_the_sign": "they agree", "bonds_cut": {"As–Ga": 1, "Ga–O": 2, "As–O": 1}, "net_bonds_gained_by_the_rest": {"As–As": 1}, "its_ligands": "It had 1 of its 1 ligand already.", "atoms_tried": 7, "largest_move_of_the_rest_Å": 2.43}, {"leaves_as": "AsO(g)", "its_unpaired_electrons_in_r²SCAN+rVV10": 1, "energy_eV": {"r²SCAN+rVV10": 4.3, "RPBE": 3.21, "rev-vdW-DF2": 3.94, "HSE06": 4.04}, "methods_on_the_sign": "they agree", "bonds_cut": {"As–O": 1, "Ga–O": 1}, "net_bonds_gained_by_the_rest": {"Ga–O": 1}, "its_ligands": "It had 1 of its 1 ligand already.", "atoms_tried": 7, "largest_move_of_the_rest_Å": 1.31, "doubts": ["Some of these results are doubtful; see the notes after them."], "notes_on_the_results": {"doubts": ["It has little or no gap in r²SCAN+rVV10, and the mesh was chosen for a slab with one."]}}], "from_the_starting_surface": [{"leaves_as": "Ga(g)", "its_unpaired_electrons_in_r²SCAN+rVV10": 1, "energy_eV": {"r²SCAN+rVV10": 5.01, "RPBE": 3.89, "rev-vdW-DF2": 4.36, "HSE06": 4.7}, "methods_on_the_sign": "they agree", "bonds_cut": {"As–Ga": 3}, "net_bonds_gained_by_the_rest": {"As–As": 1}, "atoms_tried": 2, "largest_move_of_the_rest_Å": 1.27}]}, "the_modified_layer": {"about": "All in r²SCAN+rVV10, as means over each group. For the surface's own atoms, two numbers are the values before and after the modification. Bonds are judged by distance. A back bond joins two of the starting surface's atoms, other than H and terminal groups, and counts as broken once it's 25% longer or another atom has gone into it. ICOHP (more negative for a stronger covalent bond, and not a bond energy) and the bond order ICOBI come from our DFT code's own, still provisional projection, and compare only between bonds of the same elements. Bader's charges are left out where their basins are in doubt. Löwdin's depend on the projection, and show only trends.", "added_atoms": [{"atoms": "3 O, bonded to 1 As and 1 Ga", "height_over_those_Å": 0.41, "Bader_charge_e": -1.24, "Löwdin_charge_e": -0.72, "O–Ga": {"length_Å": 1.84, "range_Å": [1.81, 1.87], "ICOHP_eV": -6.36, "ICOBI": 0.68}, "O–As": {"length_Å": 1.737, "range_Å": [1.71, 1.76], "ICOHP_eV": -8.0, "ICOBI": 0.94}}, {"atoms": "1 O, bonded to 1 As and 2 Ga, with at least one of those over 0.6 Å above it", "height_over_those_Å": -0.25, "Bader_charge_e": -1.29, "Löwdin_charge_e": -0.71, "O–Ga": {"length_Å": 1.947, "range_Å": [1.87, 2.02], "ICOHP_eV": -4.82, "ICOBI": 0.54}, "O–As": {"length_Å": 1.865, "ICOHP_eV": -5.41, "ICOBI": 0.66}}, {"atoms": "1 O, bonded to 3 Ga", "height_over_those_Å": 0.15, "Bader_charge_e": -1.3, "Löwdin_charge_e": -0.7, "O–Ga": {"length_Å": 1.937, "range_Å": [1.92, 1.97], "ICOHP_eV": -5.05, "ICOBI": 0.58}}, {"atoms": "1 O, bonded to 1 As and 1 Ga, with at least one of those over 0.6 Å above it", "height_over_those_Å": 0.38, "Bader_charge_e": -1.24, "Löwdin_charge_e": -0.7, "O–Ga": {"length_Å": 1.874, "ICOHP_eV": -6.03, "ICOBI": 0.64}, "O–As": {"length_Å": 1.711, "ICOHP_eV": -8.57, "ICOBI": 1.04}}], "lowest_and_highest_added_atom_over_the_starting_top_Å": [-0.91, 1.04], "mean_distance_to_the_nearest_like_added_atom_Å": {"O": 2.64}, "the_surface's_atoms": [{"atoms": "1 lifted As, bonded to 2 O of the added atoms", "rise_Å": 1.58, "Bader_charge_e": [-0.63, 1.56], "change_of_Löwdin_charge_e": 1.26, "back_bonds_an_atom": {"before": 3.0, "kept": 0.0, "broken": 3.0}}, {"atoms": "1 As, bonded to 3 O of the added atoms", "rise_Å": 0.8, "Bader_charge_e": [-0.63, 1.78], "change_of_Löwdin_charge_e": 1.42, "back_bonds_an_atom": {"before": 3.0, "kept": 0.0, "broken": 3.0}}, {"atoms": "2 Ga, bonded to 1 O of the added atoms", "rise_Å": -0.05, "Bader_charge_e": [0.73, 1.08], "change_of_Löwdin_charge_e": 0.31, "back_bonds_an_atom": {"before": 4.0, "kept": 3.0, "broken": 1.0}, "kept_back_bonds": {"to": "As", "length_Å": [2.46, 2.462], "ICOHP_eV": [-4.89, -4.97], "ICOBI": [0.786, 0.789]}}, {"atoms": "2 Ga, bonded to 2 O of the added atoms", "rise_Å": 0.18, "Bader_charge_e": [0.68, 1.27], "change_of_Löwdin_charge_e": 0.36, "back_bonds_an_atom": {"before": 3.0, "kept": 2.0, "broken": 1.0}, "kept_back_bonds": {"to": "As", "length_Å": [2.415, 2.44], "ICOHP_eV": [-5.4, -5.15], "ICOBI": [0.914, 0.827]}}, {"atoms": "1 Ga, bonded to 3 O of the added atoms", "rise_Å": 0.3, "Bader_charge_e": [0.68, 1.68], "change_of_Löwdin_charge_e": 0.63, "back_bonds_an_atom": {"before": 3.0, "kept": 1.0, "broken": 2.0}, "kept_back_bonds": {"to": "As", "length_Å": [2.412, 2.449], "ICOHP_eV": [-5.26, -4.92], "ICOBI": [0.843, 0.739]}}], "broken_back_bonds_in_the_cell": 6}, "levels_eV": {"about": "The edges are the highest filled and lowest empty levels on the mesh, from the vacuum over the top face. The whole slab's are often states of its untreated back, so the upper half's take only levels with a third or more of their weight above about the starting slab's middle, and can jump by 1 eV or more as a level crosses that share. They are a thin slab's, which may be surface states, and aren't the bulk's ionisation energy or electron affinity.", "edges": {"r²SCAN+rVV10": {"before": {"whole_slab": [-5.17, -4.08], "upper_half": [-5.17, -4.08]}, "after": {"whole_slab": [-5.27, -4.02], "upper_half": [-5.27, -3.86]}}, "HSE06": {"before": {"whole_slab": [-5.33, -3.91], "upper_half": [-5.33, -3.91]}, "after": {"whole_slab": [-5.43, -3.84], "upper_half": [-5.43, -3.61]}}}, "rise_of_the_vacuum_level_over_the_held_atoms'_potential": {"r²SCAN+rVV10": 0.05, "RPBE": 0.06, "rev-vdW-DF2": 0.06, "HSE06": 0.06}}, "other_structures": {"others_that_r²SCAN+rVV10_relaxed_to_within_0.01_to_0.2_eV_a_cell": 1}, "structure": {"about": "Relaxed in r²SCAN+rVV10, in Cartesian Å, and without its 36 deepest atoms.", "cell": [[11.98, 0.0, 0.0], [0.0, 11.295, 0.0], [0.0, 0.0, 28.0]], "added": ["O 8.94 4.63 11.50", "O 11.61 4.69 11.37", "O 5.17 5.78 11.37", "O 7.62 7.11 10.74", "O 10.24 6.80 9.61", "O 5.23 7.44 9.55"], "others": ["As 10.32 3.79 12.04", "As 5.97 7.34 11.26", "As 6.00 1.62 10.50", "As 1.88 7.27 10.47", "As 2.03 1.64 10.47", "As 10.03 1.57 10.29", "Ga 8.67 5.80 10.09", "Ga 3.91 5.98 10.00", "Ga 11.94 5.87 9.95", "Ga 7.94 0.38 9.81", "Ga 0.11 0.39 9.78", "Ga 4.01 0.44 9.78", "As 8.00 9.71 8.37", "Ga 10.04 8.24 8.35", "Ga 6.03 2.87 8.35", "Ga 1.99 8.41 8.34", "Ga 2.02 2.83 8.28", "As 11.95 9.80 8.27", "As 4.01 4.26 8.26", "As 8.04 4.31 8.25", "As 3.91 9.95 8.17", "Ga 10.00 2.85 8.16", "Ga 5.85 8.52 8.15", "As 0.03 4.24 8.15"]}, "beyond_DFT": {"method": "The RPA is exact exchange and the random-phase approximation's correlation on PBEsol's orbitals, in our DFT code, as single points without spin on the r²SCAN+rVV10 structures, and rSE adds renormalised single excitations. The slabs have one shifted k-point, or 2×2 where that needed a large correction, and 10 Å or more of vacuum, and the response a cutoff of 200 eV, with our DFT code's own corrections for the mesh and that cutoff. A 2×2 mesh moved three such energies by at most 2%, and six with large corrections by 1 to 22% (about 0.02 eV at most). 400 eV moved three on Si(100) by about 1%. These values haven't been checked against measurements.", "k_mesh": "2×2", "reaction": "H₂O(g) → O(surface) + H₂(g)", "mean_from_the_starting_surface_eV": {"RPA": -0.08, "RPA+rSE": -0.4}}, "run_times": ["r²SCAN+rVV10 relaxation of the starting surface in our DFT code, with other functionals' single points (60 atoms): 781 s on 16 vCPUs (AMD EPYC).", "r²SCAN+rVV10 relaxations of a gas in our DFT code, with other functionals' single points, 7 runs (1 to 3 atoms): 29 to 1,024 s each on 8 vCPUs (AMD EPYC, Intel Xeon).", "relaxations with the treatment undone, on the learned potential PET-MAD-S (1.6): 18 s on 16 vCPUs (AMD EPYC).", "r²SCAN+rVV10 relaxations of the surfaces that products leave behind, in our DFT code, with other functionals' single points, 2 runs (59 to 65 atoms): 2,454 to 28,426 s each on 16 vCPUs (AMD EPYC, Intel Xeon).", "HSE06 single points in our DFT code, from r²SCAN+rVV10's states (60 atoms): 89 s on one H200.", "basin hopping on the learned potentials PET-MAD-XS and PET-MAD-S (1.6), 3 runs (66 atoms): 892 to 1,832 s each on 16 vCPUs (AMD EPYC).", "random changes to structures, with no calculation: 4 s on 4 vCPUs (Intel Xeon).", "relaxations with a learned potential, and not DFT, 3 runs (66 atoms): 1 to 17 s each on one shared H100.", "r²SCAN+rVV10 relaxations of a coverage's candidates in our DFT code, with other functionals' single points (66 atoms): 4,497 s on 16 vCPUs (Intel Xeon).", "HSE06 single points in our DFT code, from r²SCAN+rVV10's states (64 atoms): 162 s on one H100.", "the RPA on PBEsol's orbitals, in our DFT code, 6 runs (2 to 66 atoms): 11 to 316 s each on one H100."]}